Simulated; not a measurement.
{"formula": "C12H18N4O2", "space_group": "C2/c", "property": "orbital make-up of the electronic states", "method": {"name": "r²SCAN+rVV10, with Löwdin's projections of the states", "program": "our DFT code", "known_error": "In our tests on 61 crystals, our DFT code and VASP agreed within 0.05 eV on a centre and 1 point on a share nine times in ten, but another choice of orbitals often changes a share by 10 to 60% of itself, and typically moves a centre by 0.1 eV, or by 0.3 for an early metal's d and 0.7 for a metal's p."}, "notes": ["Our DFT code projects the states on free atoms' orbitals, made orthogonal by Löwdin's method, and our own script averages over energy, so counts and shares are approximate.", "A shell's centre is the mean energy of the middle 80% of its filled states, over all its element's atoms, and its marks are the means around their 10% and 90% points. Its count includes its share of the bonds, so a formally empty shell has one too.", "What a shell has below the lowest energy that is counted, as in the 2s bands of N, O and F, is left out, so its count can be short.", "Energies are from the valence-band top, and states are counted down to −12 eV. A shell may have gaps between its marks, so its centre is a mean and needn't be a level. Weight in a distant band can pull a mark far out, and the centre too.", "The shares of the highest filled and the lowest empty state are means over any states that are degenerate with them. Those within 0.3 eV can differ, since a flatter band nearby can outweigh that state.", "The rest of the states lies in shells that aren't named, such as most elements' outer s, or in no orbital, as between the atoms.", "The remaining notes are on the crystal's structure and ground state.", "In a crystal of molecules, the gap in r²SCAN+rVV10 was typically 35 to 45% narrower than by G₀W₀ in our tests."], "structure": {"cell": {"a": 15.589, "b": 9.235, "c": 9.148, "beta": 118.66}, "sites": [["C", "8f", 0.005, 0.203, 0.3328], ["C", "8f", 0.0329, 0.2175, 0.9657], ["C", "8f", 0.0587, 0.1594, 0.5937], ["C", "8f", 0.1313, 0.4786, 0.2721], ["C", "8f", 0.1555, 0.3264, 0.2394], ["C", "8f", 0.2232, 0.4331, 0.875], ["H", "8f", 0.0773, 0.2404, 0.9075], ["H", "8f", 0.0881, 0.4738, 0.3376], ["H", "8f", 0.0871, 0.4665, 0.6529], ["H", "8f", 0.1084, 0.1201, 0.7172], ["H", "8f", 0.1716, 0.0488, 0.4561], ["H", "8f", 0.1975, 0.2667, 0.3552], ["H", "8f", 0.1988, 0.3328, 0.175], ["H", "8f", 0.2028, 0.3202, 0.8788], ["H", "8f", 0.2312, 0.0656, 0.1864], ["O", "8f", 0.2231, 0.0162, 0.9586], ["N", "8f", 0.0668, 0.2447, 0.1317], ["N", "8f", 0.0819, 0.1517, 0.4675]], "relaxed_in": "r²SCAN+rVV10", "starting_structure": "a measured one from the Crystallography Open Database"}, "values": {"filled_shells": {"C 2p": {"electrons_per_atom": 2.8, "centre_eV": -5.26, "lower_mark_eV": -9.4, "upper_mark_eV": -1.2}, "H 1s": {"electrons_per_atom": 0.7, "centre_eV": -5.68, "lower_mark_eV": -9.9, "upper_mark_eV": -2.5}, "O 2p": {"electrons_per_atom": 4.8, "centre_eV": -3.46, "lower_mark_eV": -7.9, "upper_mark_eV": -0.9}, "N 2p": {"electrons_per_atom": 3.3, "centre_eV": -4.72, "lower_mark_eV": -9.8, "upper_mark_eV": -1.6}}, "shares_within_0.3_eV_of_the_valence_band_top_percent": {"C 2p": 84, "N 2p": 13, "O 2p": 2, "H 1s": 1, "the rest": 1}, "shares_within_0.3_eV_of_the_conduction_band_bottom_percent": {"C 2p": 47, "N 2p": 46, "H 1s": 2, "the rest": 5}, "shares_of_the_highest_filled_state_percent": {"C 2p": 84, "N 2p": 14, "O 2p": 1, "H 1s": 1, "the rest": 1}, "shares_of_the_lowest_empty_state_percent": {"C 2p": 48, "N 2p": 43, "H 1s": 2, "O 2p": 1, "the rest": 6}}, "ground_state": {"method": "r²SCAN+rVV10", "program": "our DFT code", "energy_above_hull_meV_per_atom": 173, "magnetic_order": "none"}, "notes_on_the_results": {"notes": ["The remaining notes are on the crystal's structure and ground state.", "Its volume ends 6% smaller than in the measured structure from which it began. The calculation leaves out thermal and zero-point expansion."]}, "run_times": {"this_property": ["Our DFT code, r²SCAN+rVV10 single point with density of states (72 atoms, 48 k-points, 448-point k-mesh for the density of states): 99 s on 16 vCPUs (AMD EPYC)."]}}